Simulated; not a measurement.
{"formula": "Ag2SO4", "space_group": "Fddd", "property": "relaxed structure and ground state", "method": {"name": "PBE0", "program": "dft", "in_general": "The crystal is relaxed with density functional theory in a plane-wave PAW code, using PBE0, a hybrid functional with a quarter of exact exchange, with spin. DFT starts from a learned potential's guess (PET-MAD or PET-OMat) where that lies near the starting structure, and from the starting structure too where the guess goes far. A few collinear magnetic orders are tried wherever a moment survives, and the relaxation keeps the starting symmetry unless such an order lowers it. All this is at 0 K, for perfectly ordered crystals, without zero-point energy, spin–orbit coupling, a Hubbard U or long-range dispersion forces. Here r²SCAN relaxes each crystal first and searches its magnetic orders. PBE0 then relaxes it again on a coarser k-mesh, and its energy is corrected to the usual mesh by the change that r²SCAN shows between the two. In HSE06, where we tested it, that leaves an error of about 2 meV per atom in an insulator, and up to 20 in a metal. Where both functionals give a crystal no moments and a gap of over 0.15 eV, and r²SCAN shows that the coarser mesh displaces its structure, that is corrected in the same way.", "caveats": ["Here k is in the reciprocal axes of the conventional cell. PBE0 is meant for wide gaps. In our tests, those that it put under 5 eV were 0.5 eV too wide on average, though ZnO's and AgCl's were a little too narrow."]}, "values": {"volume_Å3_per_atom": 14.13, "density_g_per_cm3": 5.24, "formation_energy_eV_per_atom": -0.955, "band_gap_eV": 3.85, "least_direct_gap_eV": 4.04, "magnetic_order": "none"}, "structure": {"origin_choice": 2, "cell": {"a": 5.792, "b": 10.867, "c": 12.567}, "sites": [["Ag", "16f", 0.125, 0.4326, 0.125], ["S", "8a", 0.125, 0.125, 0.125], ["O", "32h", 0.021, 0.2952, 0.4427]], "relaxed_in": "PBE0", "starting_structure": "a measured one from the Crystallography Open Database", "before_relaxation": {"space_group": "Fddd", "origin_choice": 2, "cell": {"a": 5.796, "b": 10.224, "c": 12.667}, "sites": [["Ag", "16f", 0.125, 0.4437, 0.125], ["S", "8a", 0.125, 0.125, 0.125], ["O", "32h", 0.0192, 0.2888, 0.4429]]}}, "measured": ["Measured at an unlisted temperature: a = 5.796 Å, b = 10.224 Å and c = 12.667 Å (Brese et al., Journal of Solid State Chemistry, 1990; COD 1509700). The relaxed volume is 5.4% larger. In the measured cell, the relaxed fractional coordinates put every atom within 0.12 Å of its measured place."], "notes_on_the_results": {"notes": ["Relaxed Ag₂SO₄: space group Fddd, 14 atoms in the primitive cell, 14.13 Å³ per atom, 5.24 g/cm³", "Neighbours: Ag has 6 O (2 at 2.38, 2 at 2.53 and 2 at 2.75 Å) and 2 Ag at 3.15 Å. S has 4 O at 1.48 Å. O has 1 S at 1.48 Å and 3 Ag (1 at 2.38, 1 at 2.53 and 1 at 2.75 Å).", "Formation energy: −0.955 eV per atom, from fcc Ag (space group Fm-3m), orthorhombic S₈ (space group Fddd) and O₂ molecules.", "Magnetism: no moments.", "r²SCAN had relaxed the crystal to 13.68 Å³ per atom.", "Band gap (PBE0): 3.85 eV, indirect, from a point near k = (0, 0, 0.83) to Γ. The least direct gap is 4.04 eV, at Γ. On this structure r²SCAN's gap is 1.77 eV, and its least direct gap is 1.94 eV. Here k is in the reciprocal axes of the conventional cell. PBE0 is meant for wide gaps. In our tests, those that it put under 5 eV were 0.5 eV too wide on average, though ZnO's and AgCl's were a little too narrow."]}, "run_times": {"this_calculation": ["r²SCAN single point, 4 runs (14 atoms): from 7 s (4×4×4 k-mesh, spin-polarised) to 18 s (240 k-points) on 4 vCPUs, summing to 42 s.", "r²SCAN relaxation, 2 runs (14 atoms, 4×4×4 k-mesh): 5 s (2 steps) and 25 s (8 steps) on 4 vCPUs (AMD EPYC).", "PBE0 relaxation (14 atoms, 45 k-points, 8 steps): 44 s on 16 vCPUs (AMD EPYC).", "r²SCAN single point with band energies, 3 runs (14 atoms, 4×4×4 k-mesh): from 14 s (bands at 11 k-points) to 24 s (bands at 58 k-points) on 4 vCPUs (Intel Xeon), summing to 55 s.", "PBE0 single point with band energies (14 atoms, 4×4×4 k-mesh, bands at 1 k-point): 21 s on 16 vCPUs (AMD EPYC).", "Together these used 26 vCPU-minutes."]}}